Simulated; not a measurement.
{"formula": "Hg2ZnS3", "space_group": "P3m1", "property": "infrared spectrum", "method": {"name": "r²SCAN, from the harmonic vibrations at Γ and the Born charges", "program": "dft", "known_error": "In our tests of r²SCAN on 200 measured infrared and Raman lines of 41 crystals, half of the frequencies were within 1.6% and nine in ten within 7%, soft ones worst, but no intensity was compared with a measurement."}, "notes": ["By symmetry, the optical modes are 5A1 + 5E, seen in both Raman and infrared spectra.", "Only a few kinds of bond are examined in naming a mode's motion, so it may also stretch others.", "The lines are at their harmonic, transverse frequencies. Stability away from Γ wasn't calculated. Intensities are areas, averaged over directions and for a mole of the formula as it's written. A relative one has the largest as 100. Brackets give the direction of the field that is absorbed. Only the main shares of the kinetic energy are given.", "The values leave out spin–orbit coupling."], "caution": "Some of these results are doubtful; see the notes after them.", "values": {"infrared_active_lines": 10, "strongest_line_cm-1": 182, "its_intensity_km_per_mol": 1305, "total_intensity_km_per_mol": 2245, "highest_polar_longitudinal_frequency_cm-1": 327, "lines": [{"frequency_cm-1": 20, "symmetry": "E (⊥ c)", "relative_intensity": 0, "raman_active": true, "kinetic_energy": "Hg 91%"}, {"frequency_cm-1": 42, "symmetry": "E (⊥ c)", "relative_intensity": 1, "raman_active": true, "kinetic_energy": "Zn 57%, S 23%, Hg 20%"}, {"frequency_cm-1": 91, "symmetry": "A1 (∥ c)", "relative_intensity": 0, "raman_active": true, "kinetic_energy": "Hg 97%"}, {"frequency_cm-1": 130, "symmetry": "A1 (∥ c)", "relative_intensity": 3, "raman_active": true, "kinetic_energy": "Zn 55%, Hg 23%, S 22%"}, {"frequency_cm-1": 182, "symmetry": "E (⊥ c)", "relative_intensity": 100, "raman_active": true, "kinetic_energy": "S 83%"}, {"frequency_cm-1": 216, "symmetry": "E (⊥ c)", "relative_intensity": 6, "raman_active": true, "kinetic_energy": "S 91%"}, {"frequency_cm-1": 221, "symmetry": "A1 (∥ c)", "relative_intensity": 52, "raman_active": true, "kinetic_energy": "S 74%, Zn 21%"}, {"frequency_cm-1": 224, "symmetry": "E (⊥ c)", "relative_intensity": 5, "raman_active": true, "kinetic_energy": "S 78%, Zn 21%", "motion": "stretches Zn–S"}, {"frequency_cm-1": 295, "symmetry": "A1 (∥ c)", "relative_intensity": 0, "raman_active": true, "kinetic_energy": "S 96%"}, {"frequency_cm-1": 321, "symmetry": "A1 (∥ c)", "relative_intensity": 4, "raman_active": true, "kinetic_energy": "S 87%", "motion": "stretches Zn–S"}]}, "structure": {"cell": {"a": 4.041, "c": 10.07}, "sites": [["Hg", "1a", 0, 0, 0], ["Hg", "1b", "1/3", "2/3", 0.3522], ["Zn", "1c", "2/3", "1/3", 0.67], ["S", "1a", 0, 0, 0.2503], ["S", "1b", "1/3", "2/3", 0.6041], ["S", "1c", "2/3", "1/3", 0.9]], "relaxed_in": "r²SCAN", "starting_structure": "a calculated one from the Alexandria database"}, "ground_state": {"method": "r²SCAN", "program": "dft", "energy_above_hull_meV_per_atom": 55, "magnetic_order": "none"}, "notes_on_the_results": {"notes": ["The Born charges, as means over directions and each element's atoms, are 2.73 for Hg, 2.24 for Zn and −2.56 for S.", "The lowest vibration at Γ, at 20 cm⁻¹, is too near zero to tell whether the crystal would distort.", "The remaining notes are on the crystal's structure and ground state.", "In r²SCAN, a gap as narrow as this crystal's is often half the real one, or less."]}, "run_times": {"this_property": ["r²SCAN DFPT Γ-point phonons, permittivity and Born charges with their ground state (6 atoms, 243 k-points, further k-points of its own for the field's response): 54 s on 16 vCPUs (AMD EPYC)."]}}